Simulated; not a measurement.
{"formula": "CaSiO3", "space_group": "C2/c", "property": "point defect", "of": {"defect": "O vacancy", "site": ["O", "8f", 0.1452, 0.1491, 0.1936]}, "method": {"name": "HSE06 supercell at one k-point, with the atoms held where r²SCAN left them after a search in PBEsol, and corrected for its size", "program": "VASP 6.6.1, with our DFT code for the band gap and the permittivities, and pydefect 0.10.1 for the correction", "known_error": "Seven anion vacancies' levels were 0.5 eV from measured ones on average."}, "notes": ["Only the nearest neighbours are listed, so longer bonds may be left out.", "The remaining notes are on the crystal's structure and ground state.", "A real form can lie above another if it is made at high pressure or temperature. DFT can also misrank two forms, as r²SCAN puts rutile above anatase, and hcp Co above bcc.", "The gap in r²SCAN is typically 20 to 30% too narrow, by our tests."], "caution": "Some of these results are doubtful; see the notes after them.", "values": {"host_band_gap_eV": 6.54, "stable_charges": [2, 1, 0], "further_charges_may_be_stable": true, "transition_levels": [{"charges": "+2/+1", "above_valence_band_eV": 2.45, "below_conduction_band_eV": 4.09}, {"charges": "+1/0", "above_valence_band_eV": 3.04, "below_conduction_band_eV": 3.5}]}, "structure": {"cell": {"a": 6.826, "b": 11.846, "c": 19.59, "beta": 90.65}, "sites": [["Ca", "4a", 0, 0, 0], ["Ca", "4e", 0, 0.0045, 0.25], ["Ca", "4e", 0, 0.3288, 0.25], ["Ca", "4e", 0, 0.6578, 0.25], ["Ca", "8f", 0.0111, 0.3355, 0.5004], ["Si", "8f", 0.0933, 0.1703, 0.6279], ["Si", "8f", 0.2016, 0.2027, 0.1222], ["Si", "8f", 0.2066, 0.4615, 0.1249], ["O", "8f", 0.0517, 0.0574, 0.8739], ["O", "8f", 0.0561, 0.2815, 0.8748], ["O", "8f", 0.1096, 0.3327, 0.1237], ["O", "8f", 0.1452, 0.1491, 0.1936], ["O", "8f", 0.1523, 0.1546, 0.0479], ["O", "8f", 0.1547, 0.4876, 0.6974], ["O", "8f", 0.1581, 0.4849, 0.5524], ["O", "8f", 0.1911, 0.1721, 0.7022], ["O", "8f", 0.2009, 0.1703, 0.5565]], "relaxed_in": "r²SCAN", "starting_structure": "a measured one from the Crystallography Open Database"}, "ground_state": {"method": "r²SCAN", "program": "our DFT code", "energy_above_hull_meV_per_atom": 17, "magnetic_order": "none"}, "notes_on_the_results": {"notes": ["Charges from +2 to 0 were calculated, in a supercell of 180 atoms whose images lie 11.8 Å apart. There, at one mean-value k-point, away from Γ, VASP relaxed about 14 defect structures with PBEsol, and then, with r²SCAN, the best at each charge that the defect held. A relaxation stops, often at its first step in the second functional, once it is predicted to gain under 4 meV more in the first or 8 meV in the second, and that gain is counted. One that runs out of steps may have up to 50 meV left. The size correction (after Kumagai and Oba) uses a static permittivity of 7.6 to 10.1 by axis. Of three sites it is on the one that is lowest at a charge of +2, by 0.44 and 0.84 eV in PBEsol. Its other charges were started only there, and on another site its levels may differ. Of the nine sites that O has, only three were calculated.", "VASP then ran HSE06 on four of the defect's structures and on the perfect cell, with the atoms held. Those are the states that were stable in r²SCAN or might become so, and the hybrid hasn't tested any other charge. The valence-band top is the perfect cell's highest level, moved by r²SCAN's step from its k-point to the true top, and the gap of 6.5 eV is HSE06's by our DFT code.", "As the Fermi level rises through the gap, the defect's charge goes from +2 to +1, then 0. (+2/+1) lies 2.45 eV above the valence-band top and 4.09 eV below the conduction-band bottom. (+1/0) lies 3.04 eV above the valence-band top and 3.50 eV below the conduction-band bottom. No negative state was found to be stable in the gap.", "Counting from the valence-band top, the study from r²SCAN's energies, in the same gap, has (+2/+1) at 2.12 eV; (+1/0) at 3.04 eV.", "At a charge of +2, one Si atom nearby moves 1.7 Å away from the site, and then has 4 O at 1.56 to 1.73 Å. At a charge of +1, with one unpaired electron and 52% of the atoms' spin on one Si, its nearest Si (at first 1.59 Å away) moves by under 0.05 Å on average. At a charge of 0, its nearest Si (at first 1.59 Å away) moves about 0.2 Å inwards.", "Where this defect's charge is +2, an atom has left its site, or a carrier lies some way off, so the defect has no clear centre. The size correction's point charge is then put at whichever of several places, among the defect's parts, makes the correction largest. One point charge describes so extended a defect only roughly, so that energy and its levels are less sure.", "No run was made at a negative charge, since the search stops where PBEsol shows no level of the defect's own for more electrons, so such a state isn't ruled out.", "HSE06 often makes so wide a gap too narrow, by a few tenths of an eV or, in the widest, by over 2 eV, so levels may lie further from one edge or both than is given, and one just inside the true gap may be missed.", "At +2 the search also started with the cation that has lost its O bonded to another anion nearby. The sites were compared without such starts, which only the reported one had. Where that left a charge with several likely forms, r²SCAN relaxed each, and chose among them. At +2 the hybrid was also run on a form or spin that lay a little higher, and took the lower by its own energies. A lower form that none of the starts leads to isn't ruled out.", "The remaining notes are on the crystal's structure and ground state.", "The crystal lies 17 meV per atom above another structure of this formula, a measured one (COD 9005777) in space group P-1."]}, "run_times": {"this_property": ["Our DFT code, r²SCAN single point (60 atoms, 12 k-points): 9 s on 16 vCPUs (AMD EPYC).", "Our DFT code, HSE06 single point (60 atoms, 9 k-points): 1.7 min on 32 vCPUs (AMD EPYC).", "Our DFT code, r²SCAN single point with band energies (60 atoms, 30 k-points, bands at 4 k-points): 29 s on 16 vCPUs (AMD EPYC).", "Our DFT code, r²SCAN DFPT Γ-point phonons, permittivity and Born charges with their ground state (60 atoms, 12 k-points, further k-points of its own for the field's response): 4.5 min on 16 vCPUs (AMD EPYC).", "pydefect, finite-size charge corrections, 18 runs: 2 to 6 s each on 4 vCPUs, summing to 67 s.", "Its runs, timed or not, include those on the perfect crystal, and the semilocal search for the defect's structures."]}}